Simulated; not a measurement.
{"formula": "CaGeO3", "space_group": "Pnma", "property": "the volume at which its energy is least, and the bulk modulus", "method": {"name": "AFQMC on the volume, starting from the crystal as relaxed in r²SCAN", "program": "Our DFT code; VASP 6.6.1", "by_quantity": ["bulk modulus: AFQMC, under hydrostatic pressure; in a supercell of 20 atoms, carried to the infinite crystal by the RPA", "volume: AFQMC; in a supercell of 20 atoms, carried to the infinite crystal by the RPA"], "in_general": "Auxiliary-field quantum Monte Carlo (AFQMC), without a constraint, in a supercell of up to 168 electrons, carried to the infinite crystal by Hartree–Fock and the random-phase approximation (RPA). It takes three volumes, without vibrations. For twelve simple crystals its volumes lay 0.9% above the measurements in Goldzak et al. (2022) on average, and r²SCAN's 1.2%. Its bulk moduli missed by 2% (at most 8%), and r²SCAN's by 3%. Our DFT code does the random walk, with harder atomic datasets than a ground state's, at their own cutoff. VASP gives Hartree–Fock and the RPA. Our own scripts choose the supercells, extrapolate in the basis and the k-mesh, and add the parts.", "caveats": ["Our DFT code calculated the energy by auxiliary-field quantum Monte Carlo (AFQMC) at 9.37, 10.36 and 11.44 Å³ per atom, in a supercell of 20 atoms at one k-point, with a basis made from PBEsol's orbitals. VASP carried it to the infinite crystal by the random-phase approximation (RPA) on Hartree–Fock orbitals. The cell's shape changes as it does under a slight pressure in r²SCAN. At each volume, r²SCAN relaxed the atoms.", "The errors are judged from the walk's noise, and from our tests on other crystals against measurements and in larger supercells."]}, "notes": ["Our DFT code calculated the energy by auxiliary-field quantum Monte Carlo (AFQMC) at 9.37, 10.36 and 11.44 Å³ per atom, in a supercell of 20 atoms at one k-point, with a basis made from PBEsol's orbitals. VASP carried it to the infinite crystal by the random-phase approximation (RPA) on Hartree–Fock orbitals. The cell's shape changes as it does under a slight pressure in r²SCAN. At each volume, r²SCAN relaxed the atoms.", "The errors are judged from the walk's noise, and from our tests on other crystals against measurements and in larger supercells. The curve's shape is r²SCAN's: the volume takes only its slope from AFQMC, and the bulk modulus its curvature too."], "structure": {"cell": {"a": 5.285, "b": 7.449, "c": 5.261}, "sites": [["Ca", "4c", 0.035, 0.25, 0.493], ["Ge", "4a", 0, 0, 0], ["O", "4c", 0.4882, 0.25, 0.5676], ["O", "8d", 0.2145, 0.5351, 0.7136]], "relaxed_in": "r²SCAN", "starting_structure": "a calculated one from the Materials Project"}, "values": {"volume_by_AFQMC_in_Å³_per_atom": 10.36, "correction_by_AFQMC_to_the_volume_in_%": 0, "bulk_modulus_by_AFQMC_in_GPa": 207}, "notes_on_the_results": {"notes": ["Volume by AFQMC: 10.36 ± 0.11 Å³ per atom, with the atoms at rest, which is all but the same as r²SCAN's 10.36.", "Bulk modulus by AFQMC: 207 ± 14 GPa, at that volume. On the same path r²SCAN gives 197 GPa, at its own volume.", "From the smallest volume to the largest, AFQMC's energy changes by −11 meV per atom, and r²SCAN's by −11. Of AFQMC's, Hartree–Fock gives 28, the RPA's correlation 23 and the walk −62.", "Found in the same way, and set against r²SCAN's, the volume with Hartree–Fock alone is about 2% smaller, and with the RPA on Hartree–Fock orbitals it is about 2% smaller."], "on_the_method": {"uncertainty_of_the_calculation": {"bulk modulus": "14 GPa", "volume": "0.11 Å³ per atom"}}}, "run_times": {"this_calculation": ["Our DFT code, PBEsol ground state (20 atoms, 18 k-points): 7 s on 4 vCPUs (AMD EPYC).", "Our DFT code, r²SCAN relaxation in a fixed cell, 6 runs (20 atoms, 200 k-points): from 9 s (1 step) to 19 s (4 steps) on 16 vCPUs, summing to 81 s.", "Our DFT code, free-projection AFQMC energy with its PBEsol orbitals, 3 runs (20 atoms, 1 k-point, 120 correlated electrons, 390 orbitals): from 41 min to 89 min (both of those: statistical error of 0.6 meV per atom) on 32 vCPUs, summing to 2.8 h."]}}